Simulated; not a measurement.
{"formula": "Sr2ScAu4Ga3", "space_group": "P-4m2", "property": "optical response and colour of a metal", "method": {"name": "r²SCAN", "program": "dft", "known_error": "In our tests on 21 metals, its reflectance near 633 nm missed the measured one by 4 percentage points in the median, but by 19 to 28 in copper, TiN and AuAl₂, and in an earlier test by 38 in VN."}, "notes": ["The spectrum is that of independent particles, without local fields or spin–orbit coupling. The free electrons' damping isn't calculated, but taken as 0.1 eV. The transitions between bands are smeared by 0.1 eV, and their lifetimes, which would smooth peaks and dips, are left out.", "A reflectance is a flat surface's at normal incidence, and the colour is that of its mirror reflection in daylight. They and ε are means over polarisations. The film is free-standing and has that mean ε, and the sunlight is AM1.5G. The sphere is far smaller than the wavelength, and a value for a range is a mean over photon energy. The dip is the lowest clear local minimum from 390 to 750 nm, and its place is only rough.", "r²SCAN puts the filled d bands of Au too high, so any transitions from them begin too low, in a true metal by some tenths of an eV.", "The lowest plasmon is taken as the first energy at which ε₁ rises through zero with an ε₂ under 2, or under 5 if that zero is sharp. The strongest peak of energy loss can lie far higher. Over 8 eV ε₁ often grazes zero, so the plasmon can be many eV wide, and another zero could have counted. Its energy hasn't been tested against measurement."], "values": {"unscreened_plasma_energy_of_free_electrons_eV": 3.7, "least_unscreened_plasma_energy_over_polarisations_eV": 2.6, "polarisation_of_plasmon_and_onset": "across c", "lowest_plasmon_eV": 10.53, "interband_onset_eV": null, "reflectance_percent": {"450 nm": 61, "550 nm": 58, "633 nm": 63, "650 nm": 64}, "permittivity_at_633_nm": {"ε1": -9.8, "ε2": 16}, "dip_in_reflectance": {"wavelength_nm": 550, "reflectance_percent": 58}, "interband_ε2": {"0.5 eV": 72, "0.75 eV": 56, "1 eV": 37, "1.25 eV": 21, "1.5 eV": 25, "2 eV": 15, "3 eV": 6.5, "5 eV": 5.1}, "plasmonic_quality_−ε1/ε2_at_633_nm": 0.61, "colour_CIELAB": {"L*": 82, "a*": 2, "b*": -1, "C*": 2}, "sunlight_absorbed_by_an_opaque_piece_percent": 36, "daylight_through_a_10_nm_film_percent": 29, "width_of_hyperbolic_range_eV": 0.0, "absorption_of_a_small_sphere_in_water_um2_per_um3": {"400 to 700 nm": 22, "700 to 1350 nm": 5.5}, "mean_interband_ε2_from_800_to_2500_nm": 40}, "structure": {"cell": {"a": 4.482, "c": 11.006}, "sites": [["Sr", "2g", 0, 0.5, 0.2656], ["Sc", "1a", 0, 0, 0], ["Au", "1c", 0.5, 0.5, 0.5], ["Au", "1d", 0, 0, 0.5], ["Au", "2g", 0, 0.5, 0.8547], ["Ga", "1b", 0.5, 0.5, 0], ["Ga", "2g", 0, 0.5, 0.6229]], "relaxed_in": "r²SCAN", "starting_structure": "a calculated one from the Alexandria database"}, "ground_state": {"method": "r²SCAN", "program": "dft", "energy_above_hull_meV_per_atom": 93, "magnetic_order": "none"}, "notes_on_the_results": {"notes": ["The free electrons' plasma energy is 3.70 eV (4.1 across c and 2.6 along c). The plasmon is given for light polarised across c, where the crystal conducts best. That polarisation's ε₁ first rises through zero at 4.51 eV, but with an ε₂ of 3.7 that is too damped to count as a plasmon. With such a loss a zero counts only if its width is under a fifth of its energy, and this one's width is 1.19 eV. The lowest zero that is sharp, or has little loss, is the plasmon at 10.53 eV.", "Up to 8 eV, the mean ε₂ of the transitions between bands has a local peak of 6.8 at 5.5 eV. For light polarised across c, the ε₂ of the transitions between bands is already over 1 at 0.3 eV, the lowest energy that is looked at, so no onset is given. A clear window, in which it stays under 1 just above the plasmon, is looked for only where the plasmon lies under 5 eV.", "At 633 nm, by axis, ε is −4.1 + 16i across c and −21 + 16i along c. Depending on the polarisation, it reflects 56% across c and 79% along c, a contrast of 23 points.", "Between 0.5 and 5 eV, a small sphere of it in water absorbs with its most prominent peak at 4.32 eV, where its cross-section for each volume is 80 μm² per μm³ and ε is −1.5 + 4.0i for the polarisation that absorbs most. The sphere's plasmon needs ε₁ near −3.5 and a small ε₂.", "From 3.98 eV to 4.50 eV, ε₁ is negative for one polarisation and positive for another, and that is the widest of several such stretches. But to count as hyperbolic it has to be larger in size than ε₂ in both, and no such range is 0.05 eV wide. Within that stretch it comes nearest at 4.16 eV, where ε is −2.1 + 5.3i across c and 0.50 + 4.5i along c."]}, "run_times": {"this_property": ["r²SCAN single point with independent-particle optics (10 atoms, 256 k-points, 128-point k-mesh for the optics, 154 bands, k·p interpolation between the k-points): 3.8 min on 4 vCPUs (Intel Xeon)."]}}